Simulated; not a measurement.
{"formula": "Sc3AuSi3", "space_group": "Pnma", "property": "electric field gradients and quadrupole couplings", "method": {"name": "r²SCAN", "program": "dft", "known_error": "These runs use's own PAW data, which differ from the ground state's."}, "notes": ["The gradients are for atoms at rest. Vzz is the tensor's principal value of largest size. A coupling is the size of eQVzz/h, for the isotope's tabulated quadrupole moment Q (Stone, IAEA, INDC(NDS)-0833, 2021). A site's number counts its element's sites in the structure's order.", "Spin–orbit coupling is left out, which can move the gradients at and beside Au. In our tests it moved some heavy elements' by next to nothing, and Bi's in Bi₂Se₃ by over half."], "caution": "Some of these results are doubtful; see the notes after them.", "values": {"sites": {"Sc1": {"Vzz_1e21_V_per_m2": -2.01, "asymmetry": 0.12, "isotope": "45Sc", "quadrupole_coupling_size_MHz": 10.7, "highest_NQR_line_MHz": 2.29}, "Sc2": {"Vzz_1e21_V_per_m2": -1.94, "asymmetry": 0.15, "isotope": "45Sc", "quadrupole_coupling_size_MHz": 10.3, "highest_NQR_line_MHz": 2.21}, "Sc3": {"Vzz_1e21_V_per_m2": 2.81, "asymmetry": 0.52, "isotope": "45Sc", "quadrupole_coupling_size_MHz": 14.9, "highest_NQR_line_MHz": 3.11}, "Au": {"Vzz_1e21_V_per_m2": 6.0, "asymmetry": 0.37, "Vzz_axis": "at 73° to its shortest bond (to Si)", "isotope": "197Au", "quadrupole_coupling_size_MHz": 79.4, "highest_NQR_line_MHz": 40.6}, "Si1": {"Vzz_1e21_V_per_m2": -2.86, "asymmetry": 0.85}, "Si2": {"Vzz_1e21_V_per_m2": -2.76, "asymmetry": 0.7}, "Si3": {"Vzz_1e21_V_per_m2": -3.0, "asymmetry": 0.23}}}, "structure": {"cell": {"a": 11.773, "b": 4.043, "c": 10.397}, "sites": [["Sc", "4c", 0.0222, 0.25, 0.1264], ["Sc", "4c", 0.0983, 0.25, 0.4214], ["Sc", "4c", 0.3013, 0.25, 0.1605], ["Au", "4c", 0.1784, 0.25, 0.8856], ["Si", "4c", 0.04, 0.25, 0.6799], ["Si", "4c", 0.3276, 0.25, 0.5236], ["Si", "4c", 0.3483, 0.25, 0.7476]], "relaxed_in": "r²SCAN", "starting_structure": "a guess, made by putting other elements into another crystal's structure, and relaxing or resizing it with learned potentials"}, "ground_state": {"method": "r²SCAN", "program": "dft", "energy_above_hull_meV_per_atom": 5, "magnetic_order": "none"}, "notes_on_the_results": {"notes": ["By Löwdin's projections in the DFT code, Au's d orbitals hold 9.52 electrons, and dxy + dx²−y² − (dxz + dyz)/2 − dz² is −0.02, with z along the axis of Vzz. These counts move charge from anions to cations, so they compare only between sites with like neighbours, and to about 0.03 electron. A positive imbalance makes Vzz more positive, but uneven p orbitals, which aren't counted, often outweigh it.", "The gradient at Au is less sure than the known error says. Those of linear gold(I) were 11 to 38% too small, and those of square-planar gold(III) up to 1.9 mm/s off, most of all where the measured one is near zero.", "At Sc1, Sc2, Sc3, Si1, Si2 and Si3, a coarser mesh of k-points may change the gradient by up to a quarter, or by 0.04 × 10²¹ V/m² where it is small.", "Where the asymmetry is near 1, Vzz's sign and axis say little."]}, "run_times": {"this_property": ["r²SCAN single point with electric field gradients (28 atoms, 216 k-points): 2.1 min on 4 vCPUs (Intel Xeon).", "r²SCAN single point with electric field gradients on a coarser k-mesh as a check (28 atoms, 108 k-points): 2.7 min on 4 vCPUs (Intel Xeon).", "r²SCAN single point (28 atoms, 192 k-points): 20 s on 16 vCPUs (AMD EPYC).", "Together these used 24 vCPU-minutes."]}}